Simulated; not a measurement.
{"material": "amorphous SiO₂/largely crystalline HfO₂ with an oxide layer of Sc, at 3.6×10¹⁴ cations/cm²", "family": "thinner and thicker dipole layers between amorphous silica and largely crystalline hafnia", "design": {"dopant": "Sc", "codopant": null, "share": 50, "cations": 4}, "added_cations_1e14_per_cm2": {"Sc": 3.63}, "method": "Learned potentials made this structure. NEP89 quenched the two films, and PET-MAD relaxed them, and then, with every mass set to 25 u, melted the middle of the stack at 5000 K, held it at 3200 K for 4.5 ps, cooled it to 1400 K in 9 ps and then to 100 K, and relaxed it. r²SCAN at 500 eV (PAW, Γ point, dipole correction) then relaxed it for up to 12 steps, towards 0.12 eV/Å. Atoms tagged 0 stayed where the potentials put them, and those tagged 2 moved as one body. The undoped stacks' and crystalline oxides' values were calculated beforehand in the DFT code, with the same PAW files. A threshold shift is the vacuum step of a blank, which is the same stack with a layer of HfO₂, less this stack's. The blank's layer has as many cations as this one. What HSE06 adds to the blank is taken from a blank with eight. No cell was tested for whether bonds still join the silica to the hafnia.", "check_against_measurements": "At this dose the method failed its check. With La, Al and Y, mean shifts from the blank were 0.165 V off, where predicting no shift gives 0.166, though the three came out in the measured order. From the stack with no layer, which wasn't the check's zero, they were 0.05 V off. The measured values were interpolated or scaled from other doses, and the other elements and quantities are unchecked at this one. Measured with Sc alone, in other stacks: −0.05 V for a whole film of its oxide, with fixed charge taken out (Adachi et al., ECS Transactions 11(4), 157, 2007).", "limits": "There is no silicon channel, gate metal or fixed charge, and the layer was put at the interface by hand. The potentials have no explicit long-range electrostatics. PET-MAD's energies favour large dipoles more than r²SCAN's do, so it probably exaggerates differences between layers. The slab's free faces can set its gap. The melt's height is fixed by an assumed volume for each oxide, which the added thickness mostly repeats.", "note": "This is one small glass. Its step scatters from glass to glass by 0.6 to 1.2 V, depending on the layer, so only the mean of many is a prediction. A state's shares are as the DFT code divides it among the atoms, and another division would give other shares.", "zero_of_the_shifts": "The blank only adds HfO₂ to HfO₂, which should shift nothing, yet its vacuum step lies 0.21 ± 0.05 V from that of the stack with no layer, for an unknown cause. So the zero of these shifts is unsure by about that much, and those from the blank were mostly more negative than the measured ones. This layer's mean shift is negative from the blank and positive from the stack with no layer, so the calculation doesn't show which way it moves a threshold.", "threshold_shift_of_all_cells_V": {"mean": -0.007, "standard_error": 0.067, "cells": 128, "mean_from_the_stack_with_no_layer": 0.206}, "r2SCAN": {"vacuum_step_hafnia_less_silica_eV": -1.727, "slab_gap_eV": 4.066, "highest_filled_state_shares": {"Si": 0.01, "O": 0.94, "Hf": 0.02, "Sc": 0.03}, "lowest_empty_state_shares": {"Si": 0.0, "O": 0.41, "Hf": 0.54, "Sc": 0.04}, "threshold_shift_V": 0.034, "largest_force_left_eV_per_angstrom": 0.11, "dopants": {"Sc": {"effective_coordination_number": 4.81, "oxygen_bond_angstrom": 2.063, "share_of_its_oxygens_on_Si": 0.53, "share_of_its_oxygens_on_Hf": 0.59}}, "Si_O_Si_bridges": 42, "oxygens_on_one_Si": 12, "O_O_bonds": 0}, "structure_from_the_learned_potentials": {"cell_angstrom": [10.5, 10.5, 28.0], "elements": "Si Si O O O Si O Si Si O O Si O O Si O O O O O O Si O O Si Si Si Si O O O Si O O O O Si O Si O O O O O Si O O O Si O O Si O Si O O Si O O O Si O Si O O O O O Si O Si O Hf O Hf O O O O O O O O O Hf Hf Hf Hf O O O O O O O Hf Hf Hf O O O O O Hf Hf O O O O Hf O Hf O O O Hf O Hf Hf O Hf O O Hf O O O O Hf Hf Hf O Hf O O O O O Hf O Hf O O O O O O Sc O Sc O Sc O Sc", "tags": "1101001110111000010010110100001001100010000000110111110001011111001110111111111111212121212221121122212222212222121221221212122121211121211112221111111111", "positions_angstrom": [[8.78, 5.02, 13.105], [5.787, 7.562, 9.729], [6.332, 1.3, 5.393], [0.539, 6.26, 11.745], [5.314, 8.679, 8.6], [4.929, 1.329, 6.247], [4.194, 0.847, 12.739], [7.623, 3.812, 10.707], [1.696, 8.891, 13.501], [9.841, 3.925, 7.12], [6.25, 4.493, 11.177], [6.948, 9.682, 15.42], [0.946, 3.596, 11.623], [1.359, 10.039, 5.64], [8.41, 9.022, 7.587], [3.289, 8.158, 5.82], [5.456, 6.79, 6.616], [8.868, 4.415, 11.611], [3.045, 9.826, 7.833], [9.927, 9.384, 7.158], [4.519, 6.689, 10.222], [8.284, 3.799, 7.582], [2.181, 1.438, 10.893], [7.46, 1.83, 17.024], [10.483, 0.13, 6.285], [9.93, 7.299, 12.245], [7.74, 1.018, 6.167], [6.879, 6.454, 7.311], [4.402, 2.863, 6.327], [0.426, 1.409, 7.155], [10.08, 1.414, 11.205], [3.821, 6.833, 6.599], [3.861, 0.31, 5.556], [2.339, 9.614, 12.2], [10.104, 4.994, 14.077], [8.003, 7.577, 6.982], [0.567, 2.962, 7.546], [3.082, 6.84, 8.077], [0.807, 2.319, 10.662], [7.867, 2.301, 7.154], [8.279, 9.181, 9.179], [9.19, 0.723, 5.414], [6.716, 6.516, 8.93], [3.444, 5.372, 5.972], [4.472, 10.071, 8.606], [1.948, 3.514, 6.972], [5.441, 2.793, 14.096], [4.125, 10.382, 10.204], [2.856, 9.693, 6.202], [2.478, 5.023, 13.046], [7.562, 2.221, 11.022], [3.508, 5.82, 9.278], [6.633, 8.24, 10.931], [8.594, 1.333, 11.904], [8.104, 3.951, 9.174], [0.556, 2.949, 9.164], [3.469, 4.04, 6.922], [0.179, 8.222, 13.372], [7.447, 10.14, 6.949], [0.776, 1.555, 17.223], [4.777, 1.318, 14.216], [2.596, 7.676, 14.081], [1.615, 5.046, 11.679], [8.628, 6.652, 12.953], [3.98, 4.497, 8.427], [5.157, 0.792, 7.78], [2.4, 5.306, 10.302], [8.052, 10.311, 11.683], [3.22, 0.338, 11.497], [7.414, 4.981, 6.886], [8.064, 9.014, 10.749], [9.418, 8.19, 11.054], [7.695, 3.684, 18.117], [4.362, 3.551, 17.363], [7.235, 0.566, 18.459], [6.817, 5.489, 18.156], [2.749, 0.232, 18.266], [8.526, 7.274, 16.387], [7.117, 9.51, 17.066], [3.3, 5.65, 15.871], [2.009, 5.415, 18.336], [5.955, 8.29, 19.042], [2.392, 9.565, 22.598], [2.411, 8.06, 18.937], [2.39, 2.881, 21.073], [4.139, 8.946, 18.218], [5.889, 8.13, 21.078], [7.54, 7.345, 18.188], [4.14, 6.727, 20.592], [4.757, 7.153, 17.205], [9.392, 9.561, 22.603], [7.64, 9.249, 20.786], [2.389, 1.505, 22.545], [6.086, 2.606, 19.013], [8.465, 9.74, 14.899], [4.142, 0.216, 22.17], [0.736, 3.684, 17.999], [1.637, 5.519, 14.81], [2.39, 6.756, 22.548], [0.64, 9.248, 20.783], [0.643, 6.728, 20.592], [8.554, 1.795, 13.447], [0.64, 3.999, 20.78], [5.89, 2.882, 21.073], [7.641, 0.214, 22.171], [2.388, 4.314, 22.599], [7.639, 6.729, 20.592], [2.34, 2.821, 19.007], [4.139, 1.478, 20.589], [7.641, 5.465, 22.172], [0.643, 1.477, 20.587], [9.391, 2.881, 21.072], [8.257, 3.946, 16.244], [5.892, 4.31, 22.602], [9.385, 7.824, 18.965], [4.14, 5.465, 22.174], [7.642, 1.477, 20.588], [4.391, 7.421, 15.144], [0.641, 5.464, 22.171], [9.391, 6.752, 22.546], [0.67, 7.097, 18.237], [4.141, 3.999, 20.785], [5.098, 6.179, 13.863], [9.391, 8.131, 21.077], [3.496, 9.162, 16.305], [4.144, 9.251, 20.782], [9.39, 1.501, 22.541], [9.442, 2.978, 18.921], [2.392, 8.132, 21.076], [2.186, 0.201, 16.236], [0.641, 0.216, 22.169], [9.939, 5.36, 18.01], [3.911, 5.389, 17.759], [9.114, 0.05, 18.847], [5.89, 9.559, 22.607], [0.624, 6.89, 16.063], [9.391, 4.312, 22.6], [5.212, 0.224, 18.323], [4.126, 1.927, 18.499], [5.978, 8.543, 14.877], [0.479, 0.285, 18.724], [5.892, 1.499, 22.54], [7.641, 3.999, 20.783], [5.888, 6.75, 22.548], [0.585, 9.272, 17.292], [6.148, 0.584, 14.87], [1.212, 9.924, 14.671], [7.464, 2.523, 14.897], [7.479, 4.415, 13.838], [5.578, 4.566, 13.033], [3.565, 1.267, 15.302], [9.423, 5.505, 16.034], [0.936, 4.144, 16.089], [9.938, 8.701, 15.587]]}, "structure_after_r2SCAN": {"cell_angstrom": [10.5, 10.5, 28.0], "elements": "Si Si O O O Si O Si Si O O Si O O Si O O O O O O Si O O Si Si Si Si O O O Si O O O O Si O Si O O O O O Si O O O Si O O Si O Si O O Si O O O Si O Si O O O O O Si O Si O Hf O Hf O O O O O O O O O Hf Hf Hf Hf O O O O O O O Hf Hf Hf O O O O O Hf Hf O O O O Hf O Hf O O O Hf O Hf Hf O Hf O O Hf O O O O Hf Hf Hf O Hf O O O O O Hf O Hf O O O O O O Sc O Sc O Sc O Sc", "tags": "1101001110111000010010110100001001100010000000110111110001011111001110111111111111212121212221121122212222212222121221221212122121211121211112221111111111", "positions_angstrom": [[8.756, 4.988, 13.02], [5.781, 7.557, 9.724], [6.332, 1.3, 5.393], [0.518, 6.199, 11.662], [5.314, 8.679, 8.6], [4.929, 1.329, 6.247], [4.127, 0.8, 12.722], [7.596, 3.745, 10.674], [1.698, 8.858, 13.363], [9.841, 3.925, 7.12], [6.231, 4.446, 11.111], [6.978, 9.699, 15.244], [0.95, 3.547, 11.619], [1.359, 10.039, 5.64], [8.41, 9.022, 7.587], [3.289, 8.158, 5.82], [5.456, 6.79, 6.616], [8.859, 4.313, 11.567], [3.045, 9.826, 7.833], [9.927, 9.384, 7.158], [4.512, 6.678, 10.222], [8.284, 3.799, 7.582], [2.165, 1.412, 10.845], [7.486, 1.832, 16.864], [10.483, 0.13, 6.285], [9.925, 7.249, 12.157], [7.74, 1.018, 6.167], [6.879, 6.454, 7.311], [4.402, 2.863, 6.327], [0.426, 1.409, 7.155], [10.056, 1.378, 11.139], [3.821, 6.833, 6.599], [3.861, 0.31, 5.556], [2.313, 9.551, 12.041], [10.094, 4.998, 13.975], [8.003, 7.577, 6.982], [0.567, 2.962, 7.546], [3.082, 6.84, 8.077], [0.79, 2.289, 10.637], [7.867, 2.301, 7.154], [8.279, 9.181, 9.179], [9.19, 0.723, 5.414], [6.716, 6.516, 8.93], [3.444, 5.372, 5.972], [4.472, 10.071, 8.606], [1.948, 3.514, 6.972], [5.419, 2.799, 13.98], [4.148, 10.394, 10.188], [2.856, 9.693, 6.202], [2.515, 5.014, 12.946], [7.519, 2.15, 10.96], [3.508, 5.817, 9.266], [6.637, 8.217, 10.929], [8.581, 1.302, 11.85], [8.104, 3.951, 9.174], [0.556, 2.949, 9.164], [3.469, 4.04, 6.922], [0.194, 8.147, 13.296], [7.447, 10.14, 6.949], [0.799, 1.58, 17.061], [4.769, 1.331, 14.143], [2.621, 7.671, 13.942], [1.61, 5.0, 11.61], [8.6, 6.61, 12.816], [3.98, 4.497, 8.427], [5.157, 0.792, 7.78], [2.37, 5.276, 10.234], [8.052, 10.273, 11.691], [3.197, 0.316, 11.44], [7.414, 4.981, 6.886], [8.065, 8.992, 10.741], [9.443, 8.19, 10.998], [7.715, 3.695, 17.975], [4.411, 3.615, 17.203], [7.263, 0.562, 18.282], [6.867, 5.513, 18.002], [2.77, 0.236, 18.104], [8.55, 7.285, 16.211], [7.16, 9.515, 16.888], [3.326, 5.695, 15.737], [2.051, 5.43, 18.188], [5.999, 8.339, 18.863], [2.426, 9.583, 22.402], [2.448, 8.078, 18.748], [2.424, 2.899, 20.876], [4.17, 8.98, 18.034], [5.924, 8.148, 20.882], [7.564, 7.376, 18.003], [4.175, 6.744, 20.396], [4.832, 7.19, 17.038], [9.426, 9.579, 22.406], [7.674, 9.266, 20.589], [2.424, 1.523, 22.348], [6.103, 2.622, 18.827], [8.494, 9.753, 14.723], [4.177, 0.234, 21.973], [0.778, 3.695, 17.84], [1.664, 5.543, 14.692], [2.425, 6.773, 22.351], [0.675, 9.266, 20.586], [0.678, 6.745, 20.395], [8.563, 1.816, 13.371], [0.674, 4.016, 20.583], [5.925, 2.9, 20.876], [7.676, 0.232, 21.974], [2.422, 4.331, 22.402], [7.673, 6.746, 20.395], [2.385, 2.833, 18.821], [4.174, 1.495, 20.392], [7.675, 5.483, 21.975], [0.677, 1.494, 20.39], [9.425, 2.899, 20.876], [8.277, 3.959, 16.117], [5.926, 4.328, 22.405], [9.417, 7.844, 18.773], [4.174, 5.483, 21.977], [7.676, 1.495, 20.391], [4.425, 7.452, 14.988], [0.676, 5.482, 21.974], [9.425, 6.77, 22.349], [0.704, 7.098, 18.073], [4.175, 4.017, 20.588], [5.137, 6.212, 13.73], [9.425, 8.149, 20.88], [3.512, 9.184, 16.128], [4.178, 9.269, 20.585], [9.425, 1.519, 22.344], [9.473, 2.981, 18.744], [2.426, 8.149, 20.879], [2.177, 0.201, 16.081], [0.676, 0.234, 21.972], [9.986, 5.368, 17.862], [3.954, 5.439, 17.613], [9.138, 0.039, 18.684], [5.924, 9.577, 22.41], [0.639, 6.902, 15.927], [9.426, 4.329, 22.403], [5.241, 0.241, 18.13], [4.151, 1.945, 18.274], [5.999, 8.579, 14.692], [0.494, 0.306, 18.551], [5.926, 1.517, 22.343], [7.676, 4.017, 20.586], [5.922, 6.768, 22.351], [0.61, 9.31, 17.104], [6.155, 0.604, 14.752], [1.24, 9.937, 14.491], [7.45, 2.543, 14.789], [7.442, 4.418, 13.754], [5.531, 4.569, 12.934], [3.603, 1.328, 15.285], [9.434, 5.512, 15.9], [0.982, 4.158, 15.948], [9.953, 8.702, 15.429]]}, "run_times": ["melt and quench of 2 cells with the learned potential PET-MAD, 64 runs (154 atoms): 1,883 to 4,346 s each on 4 vCPUs (AMD EPYC, Intel Xeon).", "r²SCAN relaxation, 128 runs (154 atoms): 101 to 874 s each on 16 vCPUs (AMD EPYC, Intel Xeon).", "HSE06 single point, 4 runs (154 atoms): 328 to 434 s each on 16 vCPUs (AMD EPYC)."]}